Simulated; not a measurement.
{"formula": "FrBa2Nb3O10", "space_group": "P4/mmm", "property": "refractive index and optical absorption", "method": {"name": "r²SCAN by independent particles, moved to HSE06's gap, without excitons, local fields, phonons or spin–orbit coupling", "program": "dft", "known_error": "In our tests on 54 crystals with direct gaps over 1.2 eV, it missed the refractive index measured below the gap by 3% on average, while Abbe numbers were about a quarter too high, and absorption near the edge was often only half the measured."}, "notes": ["The onsets share the error of HSE06's gap. In our tests on 25 oxides of early transition metals to which it gave 2 to 4 eV, HSE06 missed the measured gap, mostly an edge of absorption, by 0.4 eV on average, and was usually too wide.", "The remaining notes are on the crystal's structure and ground state.", "Nearly all the compounds of Fr from which the hull is built are copies of like elements' compounds, so a missing competing phase is likelier than usual.", "The gap in r²SCAN is typically 20 to 30% too narrow, by our tests."], "caution": "Some of these results are doubtful; see the notes after them.", "structure": {"cell": {"a": 3.982, "c": 15.875}, "sites": [["Fr", "1a", 0, 0, 0], ["Ba", "2g", 0, 0, 0.3578], ["Nb", "1d", 0.5, 0.5, 0.5], ["Nb", "2h", 0.5, 0.5, 0.2126], ["O", "2e", 0, 0.5, 0.5], ["O", "2h", 0.5, 0.5, 0.1022], ["O", "2h", 0.5, 0.5, 0.3763], ["O", "4i", 0, 0.5, 0.237]], "relaxed_in": "r²SCAN", "starting_structure": "a guess, made by putting other elements into another crystal's structure, with its cell estimated from like compounds, by learned potentials and a fit to DFT's volumes"}, "values": {"refractive_index_at_long_wavelengths": 2.09, "electronic_permittivity": 4.36, "refractive_index_at_589_nm": 2.15, "refractive_index_at_589_nm_by_polarisation": {"across c": 2.14, "along c": 2.16}, "birefringence_at_long_wavelengths": 0.025, "birefringence_at_589_nm": 0.014, "abbe_number": 24, "onset_of_direct_absorption_at_1_per_μm_eV": 3.77, "onset_above_band_gap_eV": 1.02, "onset_of_direct_absorption_at_10_per_μm_eV": 4.28, "direct_absorption_at_589_nm_per_μm": 0, "efficiency_of_an_ideal_solar_cell_0.5_μm_thick_by_direct_absorption_percent": 0.2}, "ground_state": {"method": "r²SCAN", "program": "dft", "energy_above_hull_meV_per_atom": 0, "magnetic_order": "none"}, "notes_on_the_results": {"notes": ["Every transition is moved up by 0.90 eV, which makes the least direct gap 3.18 eV, as in HSE06. The band gap in HSE06 is 2.75 eV, and without phonons nothing is absorbed between the two.", "The transition across r²SCAN's least direct gap, at Γ, is forbidden or nearly so: its Kane energy 2|p|²/m is under 0.01 eV. The first transition at that point whose mean Kane energy is 1 eV or more lies 0.85 eV higher.", "Direct absorption that is under 1 per μm, but can still matter in a thick piece, begins at the least direct gap of 3.18 eV.", "Some polarisation reaches 1 per μm at 3.75 eV, and at 4.88 eV all of them do, a spread of 1.13 eV. By axis, it is first reached at 3.75 eV across c and 4.88 eV along c. In between, the strongest absorption falls back to 1.9 per μm, at 3.95 eV.", "Up to 10 eV, the mean ε₂, smoothed by 0.1 eV, has peaks of 6.1 at 6.5 eV and 4.9 at 9.6 eV.", "Sunlight (AM1.5G) offers 3.5 mA/cm² above the band gap of 2.75 eV, of which a film 500 nm thick on a mirror, with no reflection at its front, absorbs 0.1 by direct transitions. With only the radiative loss of a perfect absorber with that gap, a film's efficiency would be 0.2%. With so indirect a gap a real film also absorbs with a phonon's help, as silicon does, and could be far more efficient.", "Spin–orbit coupling, which is left out, narrows the least direct gap by 0.06 eV, and may move the onsets by as much."]}, "run_times": {"this_property": ["HSE06 single point with band energies (16 atoms, 36 k-points, bands at 4 k-points): 15 s on 16 vCPUs (AMD EPYC).", "r²SCAN single point with independent-particle optics, 2 runs (16 atoms, 64 k-points): 21 s (1 k-point for the optics, 49 empty bands) and 6.1 min (78 empty bands, k·p interpolation between the k-points) on 4 vCPUs (AMD EPYC).", "Together these used 30 vCPU-minutes."]}}